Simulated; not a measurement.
{"formula": "HgBeS2", "space_group": "I-42d", "property": "Seebeck coefficient against doping and temperature", "of": {"carriers": "electrons"}, "method": {"name": "Boltzmann equation at a constant relaxation time, on r²SCAN's bands with spin–orbit coupling", "program": "The DFT code and BoltzTraP2 26.3.1", "known_error": "In our only tests with gaps over 1 eV in r²SCAN, on three oxides and TiCoSb, whose gaps reach 2.2 eV, it fell short of all 14 measured coefficients, typically by a third."}, "notes": ["BoltzTraP2 interpolated the bands from 161 k-points that symmetry leaves distinct, and misses further points near the edges by about 2 meV.", "Each mass is that of one parabolic band with as many electrons and the same conductivity or Seebeck coefficient.", "The values without an axis are for grains of all orientations side by side.", "While one sign of carrier conducts, the coefficient depends on how the relaxation time changes with energy, and not on its length. The second set of values has scattering in proportion to the density of states, which in doped crystals missed measurements by more, nearly always falling short, and sometimes had the wrong sign.", "Doping only moves the Fermi level in the static crystal's bands, which is crude at 10²¹ per cm³. Phonon drag and polarons are left out, and whether the crystal can be so doped or so heated isn't calculated.", "The remaining notes are on the crystal's structure and ground state.", "The gap in r²SCAN is typically 20 to 30% too narrow, by our tests."], "caution": "Some of these results are doubtful; see the notes after them.", "structure": {"cell": {"a": 5.481, "c": 10.228}, "sites": [["Hg", "4a", 0, 0, 0], ["Be", "4b", 0, 0, 0.5], ["S", "8d", 0.3182, 0.25, 0.125]], "relaxed_in": "r²SCAN", "starting_structure": "a calculated one from the Alexandria database"}, "values": {"net_doping_per_cm3": [1e+18, 1e+19, 1e+20, 1e+21], "seebeck_coefficient_microvolt_per_K": {"300 K": [-318, -140, -40, null], "600 K": [-411, -221, -79, null], "900 K": [-470, -277, -117, null]}, "seebeck_coefficient_with_scattering_by_density_of_states_microvolt_per_K": {"300 K": [-264, -97, -13, null], "600 K": [-352, -165, -32, null], "900 K": [-405, -212, -54, null]}, "seebeck_coefficient_by_axis_microvolt_per_K": {"a": {"300 K": [-318, -141, -41, null], "600 K": [-412, -222, -81, null], "900 K": [-473, -279, -121, null]}, "c": {"300 K": [-316, -138, -37, null], "600 K": [-407, -217, -73, null], "900 K": [-463, -270, -106, null]}}, "conductivity_over_relaxation_time_1e18_per_ohm_m_s": {"300 K": [0.11, 1.0, 7.9, null], "600 K": [0.096, 0.93, 7.6, null], "900 K": [0.087, 0.85, 7.1, null]}, "conductivity_over_relaxation_time_by_axis_1e18_per_ohm_m_s": {"a": {"300 K": [0.12, 1.1, 8.8, null], "600 K": [0.11, 1.0, 8.5, null], "900 K": [0.096, 0.94, 8.0, null]}, "c": {"300 K": [0.087, 0.82, 6.0, null], "600 K": [0.077, 0.75, 5.7, null], "900 K": [0.068, 0.66, 5.3, null]}}, "fermi_level_above_the_conduction_band_bottom_eV": {"300 K": [-0.03, 0.05, 0.26, null], "600 K": [-0.12, 0.02, 0.25, null], "900 K": [-0.23, -0.04, 0.22, null]}, "conductivity_mass_in_electron_masses": {"300 K": [0.27, 0.28, 0.36, null], "600 K": [0.29, 0.3, 0.37, null], "900 K": [0.32, 0.33, 0.4, null]}, "seebeck_mass_in_electron_masses": {"300 K": [0.25, 0.26, 0.29, null], "600 K": [0.26, 0.27, 0.29, null], "900 K": [0.28, 0.28, 0.31, null]}, "highest_power_factor_over_relaxation_time_1e10_W_per_m_K2_s": {"300 K": 2.0, "600 K": 5.4, "900 K": 13}, "doping_at_that_power_factor_per_cm3": {"300 K": 1e+19, "600 K": 3e+19, "900 K": 4e+20}, "seebeck_coefficient_at_that_power_factor_microvolt_per_K": {"300 K": -135, "600 K": -137, "900 K": -77}, "with_a_coefficient_of_at_least_100_microvolt_per_K": {"highest_power_factor_over_relaxation_time_1e10_W_per_m_K2_s": {"900 K": 9.8}, "doping_at_that_power_factor_per_cm3": {"900 K": 8e+19}, "seebeck_coefficient_at_that_power_factor_microvolt_per_K": {"900 K": -130}}, "gap_of_these_bands_eV": 1.88}, "ground_state": {"method": "r²SCAN", "program": "dft", "energy_above_hull_meV_per_atom": 45, "magnetic_order": "none"}, "notes_on_the_results": {"notes": ["The bands have a gap of 1.88 eV, against a gap of 1.89 eV without spin–orbit coupling.", "Within 0.3 eV of their bottom, the conduction bands have minima at Γ (one valley).", "A null Seebeck coefficient at one doping is where the Fermi level would lie over 0.5 eV beyond the gap, which wasn't calculated.", "The highest power factor is sought among the dopings of 10¹⁷ to 10²¹ per cm³ that give the coefficient the carriers' own sign, and leave the Fermi level within 0.5 eV of the gap. At 900 K it is still rising at one of those limits. At 900 K its coefficient is under 100 μV/K in size, so the carriers' own conduction of heat would leave a poor thermoelectric."]}, "run_times": {"this_property": ["r²SCAN+SOC single point with band energies, 3 runs (8 atoms, 75 k-points): from 9 s (bands at 30 k-points) to 16 s (bands at 81 k-points) on 16 vCPUs (AMD EPYC), summing to 40 s.", "BoltzTraP2, band interpolation and Boltzmann transport (8 atoms, 12 bands, 161 irreducible k-points): 7 s on 4 vCPUs (AMD EPYC).", "BoltzTraP2, band interpolation and search for valleys (8 atoms, 12 bands, 161 irreducible k-points): 4 s on 4 vCPUs (AMD EPYC).", "Together these used 11 vCPU-minutes."]}}